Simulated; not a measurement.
{"material": "amorphous In₆₄W₂₀Ga₉Sn₇ oxide", "family": "amorphous oxide semiconductors", "design": {"base": "In", "second": "W", "second_percent": 20, "third": "Sn", "third_percent": 7, "fourth": "Ga", "fourth_percent": 9}, "nominal_atomic_percent": {"Ga": 3.17, "In": 22.57, "O": 64.73, "Sn": 2.47, "W": 7.05}, "method": "One cell of this glass, which learned potentials quenched from the melt and DFT then relaxed. One cell's values scatter about the glass's. Springs kept the hot anions from pairing. So fast a quench leaves more disorder than a real glass has, and the composition may really crystallise or unmix. VASP then calculated the cells in r²SCAN+rVV10 at one k-point, without spin. A cell counts as relaxed if no force is over 0.15 eV/Å. A learned potential proposes how the ions follow a strain or a field, and directions in which it slides are pinned. That can leave one cell's modulus a fifth too high. The moduli are Voigt's averages, an upper bound. Neighbours are counted within 1.32 times the cation's usual distance to its three nearest anions, and their means are over the cations. The mean bond length averages each kind of bond's median. The formation energy is from the elements' crystals and molecules, whose runs had their own cutoff and k-meshes, with no correction. The electrons' responses are plain r²SCAN's. ε∞ is from our DFT code, by perturbation theory on a 3×3×3 mesh, with the cells as VASP had relaxed them. The ions' part of κ is VASP's, with Born charges from a finite field at one k-point. The spectrum is VASP's, of independent electrons on a 3×3×3 mesh, with the empty bands raised by HSE06's shift. Tauc's line is fitted where α is 30,000 to 200,000 per cm, and no gap is given where it ends well below the cells' lowest transitions. The index is at 633 nm, from our DFT code's ε∞, with that spectrum's dispersion.", "check_against_measurements": {"summary": "Against measurements on dense films and bulk glasses of oxides and oxynitrides, this method's mean error, and its root-mean-square error in a change, were: density 1% low and 5% (45 cases); Young's modulus 18% low and 21% (29 cases); index 1% high and 3% (34 cases); dielectric constant κ 3% low and 37% (76 cases); Tauc gap 13% low and 23% (31 cases, and 1 with no value). Over amorphous materials of all sorts, they were 1% high and 2% for 50 bond lengths, and 1% high and 13% for 53 coordination numbers. No formation energy or thermal conductivity was compared. Those cases had ε∞ from VASP's finite field at one k-point, so the index and κ with our DFT code's ε∞ haven't been compared with measurements.", "properties": {"density": {"bar": "met", "least_change_taken_as_resolved": "12%"}, "Young's modulus": {"bar": "missed, with an error in a change of 21% (23% among films), against a bar of 11% and 64% for predicting no change", "least_change_taken_as_resolved": "26%"}, "refractive index": {"bar": "missed, with an error in a change of 4.1% among films, against a bar of 3.5% and 19% for predicting no change", "least_change_taken_as_resolved": "7%"}, "dielectric constant κ": {"bar": "missed, with an error in a change of 37% (45% among films), against a bar of 15% and 90% for predicting no change", "least_change_taken_as_resolved": "57%"}, "mean bond length": {"bar": "missed, with an error in a change of 2.7% among films, against a bar of 2% and 22% for predicting no change", "least_change_taken_as_resolved": "4%"}, "mean coordination number": {"bar": "missed, with an error in a change of 13% (15% among films), against a bar of 10% and 69% for predicting no change", "least_change_taken_as_resolved": "17%"}}}, "atoms_in_the_cell": {"Ga": 3, "In": 23, "O": 64, "Sn": 2, "W": 7}, "density_g_per_cm3": 7.03, "youngs_modulus_gpa": 93.889, "mean_coordination": 5.743, "mean_bond_length_angstrom": 2.09, "formation_energy_ev_per_atom": -1.93, "static_dielectric_constant": 22.12, "refractive_index": 2.174, "tauc_gap_ev": 3.345, "bulk_modulus_gpa": 108.965, "shear_modulus_gpa": 34.61, "electronic_dielectric_constant": 4.492, "hse06_gap_between_levels_at_gamma_ev": 3.169, "failures": [], "structure_from_the_learned_potential": {"cubic_cell_side_angstrom": 10.871, "positions_angstrom": {"Ga": [[2.918, 3.272, 7.115], [10.202, 9.734, 1.126], [3.643, 6.394, 6.453]], "In": [[4.305, 6.949, 3.419], [10.433, 5.929, 6.387], [1.967, 5.159, 9.297], [1.723, 1.273, 1.364], [9.944, 1.033, 3.482], [10.435, 8.391, 9.043], [6.936, 8.824, 1.899], [7.812, 10.362, 9.616], [1.892, 4.332, 4.069], [3.845, 4.355, 1.263], [4.598, 10.258, 3.585], [5.192, 0.3, 7.249], [2.148, 0.791, 8.774], [8.62, 5.15, 8.977], [7.073, 6.508, 5.737], [6.471, 7.767, 8.923], [9.457, 7.72, 3.707], [10.851, 2.821, 6.902], [1.68, 8.203, 4.907], [5.286, 3.023, 9.487], [7.814, 2.711, 6.966], [6.738, 1.959, 1.709], [8.91, 3.965, 3.9]], "O": [[0.364, 10.773, 2.231], [9.365, 2.477, 5.395], [3.339, 3.049, 5.254], [9.368, 9.923, 7.548], [1.985, 3.376, 1.744], [7.377, 6.024, 10.521], [5.106, 1.951, 0.411], [7.128, 3.501, 8.785], [8.421, 8.38, 9.445], [6.393, 9.192, 10.776], [8.012, 6.974, 2.343], [4.012, 9.076, 10.071], [7.341, 6.316, 7.736], [2.875, 6.275, 1.754], [1.473, 3.323, 8.411], [10.419, 2.213, 1.325], [0.556, 7.518, 2.698], [7.97, 8.383, 5.345], [9.709, 10.646, 10.453], [6.733, 4.543, 3.83], [9.807, 3.762, 10.257], [5.529, 2.096, 3.646], [8.717, 4.593, 1.718], [1.389, 10.36, 5.032], [5.598, 6.492, 1.755], [0.819, 5.601, 0.245], [0.695, 1.449, 10.145], [4.547, 7.469, 8.088], [8.058, 1.537, 0.02], [2.412, 8.881, 1.195], [1.727, 1.494, 6.724], [1.317, 9.474, 8.761], [4.086, 0.379, 5.414], [0.965, 2.043, 4.171], [4.032, 2.056, 8.063], [10.855, 4.629, 3.225], [8.254, 2.119, 3.045], [2.191, 7.235, 9.825], [3.001, 0.814, 3.13], [7.146, 0.754, 6.422], [9.488, 1.77, 8.438], [3.253, 8.709, 3.78], [8.896, 9.426, 2.399], [3.326, 5.013, 7.568], [6.014, 0.518, 9.221], [10.501, 6.373, 8.441], [2.435, 7.773, 6.926], [6.135, 4.031, 1.268], [2.626, 6.249, 4.747], [10.806, 8.207, 0.273], [3.818, 4.403, 10.141], [8.857, 5.846, 4.877], [9.163, 10.635, 4.938], [5.772, 10.762, 1.877], [5.127, 6.128, 5.325], [4.063, 4.526, 3.329], [0.919, 4.43, 5.936], [2.988, 0.555, 10.726], [6.62, 9.404, 7.388], [5.847, 8.57, 3.608], [9.285, 4.256, 7.242], [3.455, 10.208, 7.869], [5.918, 3.373, 6.152], [10.653, 7.772, 5.424]], "Sn": [[4.88, 10.784, 10.858], [10.846, 4.167, 1.294]], "W": [[1.524, 7.417, 1.144], [2.291, 0.973, 4.891], [7.158, 5.576, 1.367], [8.164, 9.98, 6.271], [5.303, 3.613, 4.474], [9.763, 1.877, 10.247], [3.02, 8.518, 8.675]]}}, "structure_relaxed_by_dft": {"cubic_cell_side_angstrom": 10.844, "positions_angstrom": {"Ga": [[2.889, 3.282, 7.089], [10.176, 9.708, 1.138], [3.62, 6.397, 6.447]], "In": [[4.299, 6.923, 3.417], [10.439, 5.879, 6.359], [1.847, 5.178, 9.244], [1.752, 1.248, 1.355], [9.909, 1.03, 3.443], [10.459, 8.306, 8.997], [6.943, 8.802, 1.89], [7.813, 10.277, 9.463], [1.877, 4.309, 4.051], [3.8, 4.33, 1.238], [4.603, 10.232, 3.573], [5.178, 0.318, 7.231], [2.134, 0.85, 8.769], [8.594, 5.101, 8.967], [7.049, 6.462, 5.71], [6.457, 7.701, 8.925], [9.447, 7.682, 3.702], [10.806, 2.774, 6.907], [1.651, 8.174, 4.862], [5.246, 3.052, 9.464], [7.784, 2.688, 6.948], [6.681, 1.968, 1.711], [8.866, 3.942, 3.892]], "O": [[0.387, 10.745, 2.224], [9.343, 2.446, 5.381], [3.359, 3.077, 5.233], [9.349, 9.899, 7.551], [1.954, 3.357, 1.725], [7.334, 6.012, 10.477], [5.049, 1.957, 0.405], [7.095, 3.494, 8.758], [8.46, 8.276, 9.411], [6.444, 9.173, 10.729], [8.036, 6.958, 2.313], [4.08, 9.021, 10.033], [7.343, 6.281, 7.708], [2.893, 6.282, 1.742], [1.46, 3.247, 8.419], [10.346, 2.215, 1.351], [0.588, 7.555, 2.709], [7.939, 8.346, 5.34], [9.597, 10.652, 10.489], [6.702, 4.573, 3.813], [9.82, 3.761, 10.216], [5.506, 2.106, 3.634], [8.668, 4.551, 1.714], [1.335, 10.32, 4.971], [5.602, 6.529, 1.753], [0.81, 5.615, 0.275], [0.672, 1.394, 10.179], [4.533, 7.457, 8.023], [8.001, 1.642, 0.04], [2.472, 8.9, 1.219], [1.736, 1.474, 6.677], [1.313, 9.481, 8.758], [4.058, 0.368, 5.404], [0.976, 2.049, 4.129], [4.024, 2.067, 8.029], [10.811, 4.639, 3.224], [8.193, 2.092, 3.062], [2.197, 7.261, 9.848], [3.019, 0.812, 3.109], [7.113, 0.736, 6.357], [9.428, 1.751, 8.424], [3.272, 8.685, 3.807], [8.89, 9.424, 2.438], [3.245, 5.026, 7.56], [6.028, 0.547, 9.185], [10.634, 6.27, 8.432], [2.389, 7.774, 6.927], [6.075, 4.041, 1.26], [2.586, 6.228, 4.751], [10.808, 8.21, 0.263], [3.753, 4.422, 10.089], [8.845, 5.819, 4.864], [9.183, 10.604, 4.93], [5.762, 10.729, 1.855], [5.099, 6.076, 5.313], [4.041, 4.532, 3.301], [0.94, 4.357, 5.938], [2.993, 0.52, 10.68], [6.648, 9.391, 7.437], [5.857, 8.551, 3.612], [9.264, 4.246, 7.213], [3.448, 10.209, 7.879], [5.906, 3.372, 6.147], [10.612, 7.749, 5.447]], "Sn": [[4.894, 10.753, 10.802], [10.804, 4.164, 1.291]], "W": [[1.564, 7.442, 1.128], [2.268, 0.951, 4.865], [7.131, 5.567, 1.365], [8.159, 9.949, 6.239], [5.265, 3.622, 4.474], [9.705, 1.855, 10.248], [3.016, 8.524, 8.647]]}}, "run_times": ["r²SCAN response to a field in our DFT code, 4 runs (99 to 102 atoms): 30 to 36 s each on one H100."]}